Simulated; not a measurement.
{"material": "amorphous Fe₇₃B₂₂Si₅", "nominal_atomic_percent": {"B": 22.0, "Fe": 73.0, "Si": 5.0}, "how_its_cells_were_made": "The learned potential PET-OMat-S 1.0 cooled 4 melts of about 100 atoms (starting temperature 2400 to 2500 K) at 65 to 70 K/ps, with its pressure corrected to DFT's, to 45% of their starting temperature, and then to 300 K in a few ps. VASP, in r²SCAN at one k-point, with collinear spin from a ferromagnetic start, then relaxed each glass's atoms and volume at 0 K. So fast a quench leaves more disorder than a real glass has, and the composition may really crystallise or unmix.", "cell": "Number 3 of 4. One cell's values scatter about the glass's.", "atoms_in_the_cell": {"B": 22, "Fe": 73, "Si": 5}, "structure": {"method": "A learned potential's quench, relaxed in r²SCAN by VASP.", "cubic_cell_side_angstrom": 10.147, "positions_angstrom": {"B": [[2.29, 4.4, 2.28], [9.04, 6.55, 5.48], [4.92, 0.18, 7.91], [0.58, 6.53, 8.27], [9.35, 8.27, 5.15], [1.46, 7.12, 9.71], [8.67, 2.56, 4.41], [2.28, 0.84, 8.54], [8.07, 9.77, 7.94], [6.54, 2.71, 7.75], [9.31, 1.91, 0.85], [3.15, 4.81, 7.33], [0.71, 0.08, 8.7], [1.83, 8.52, 3.26], [8.37, 4.76, 9.28], [8.37, 9.49, 1.65], [4.95, 1.95, 8.04], [8.0, 5.56, 2.47], [2.71, 1.32, 1.47], [0.25, 5.4, 5.65], [1.61, 0.83, 5.97], [6.71, 6.74, 7.59]], "Fe": [[7.88, 7.16, 3.84], [6.89, 1.71, 3.75], [2.13, 9.12, 9.71], [4.61, 0.89, 2.38], [5.23, 9.14, 0.6], [7.55, 9.04, 10.01], [1.1, 4.64, 7.62], [6.33, 4.69, 3.54], [5.51, 6.85, 9.54], [6.13, 6.98, 1.97], [6.9, 5.76, 5.77], [4.07, 5.0, 9.15], [6.67, 0.89, 8.79], [8.29, 1.46, 6.46], [0.99, 7.72, 1.43], [6.96, 5.04, 0.74], [6.37, 8.09, 5.4], [6.77, 9.25, 2.69], [3.78, 4.44, 3.83], [4.82, 3.76, 6.76], [1.14, 4.25, 4.01], [0.09, 5.29, 2.08], [0.92, 9.33, 4.92], [4.72, 6.43, 6.96], [0.51, 6.86, 4.03], [7.08, 3.39, 5.68], [9.84, 3.42, 5.92], [1.32, 0.32, 2.53], [9.07, 1.08, 9.01], [8.8, 4.87, 4.29], [6.26, 8.75, 7.94], [5.9, 1.17, 6.32], [0.49, 1.66, 4.5], [2.6, 6.79, 8.03], [2.6, 6.41, 2.88], [9.9, 5.95, 9.94], [2.43, 5.57, 5.61], [0.01, 3.52, 9.77], [8.66, 7.38, 1.43], [9.99, 9.92, 0.68], [2.42, 3.01, 5.75], [4.82, 6.46, 4.45], [7.83, 6.79, 9.31], [6.55, 4.76, 8.22], [3.04, 0.2, 4.58], [9.83, 9.86, 6.83], [2.76, 2.39, 3.29], [5.35, 3.08, 9.66], [2.86, 2.98, 8.55], [8.41, 3.4, 2.28], [0.76, 1.92, 7.49], [3.98, 0.95, 9.81], [9.92, 8.33, 8.93], [2.07, 9.29, 7.16], [0.64, 7.34, 6.48], [9.0, 1.07, 2.79], [1.98, 5.14, 0.32], [8.26, 7.98, 6.92], [8.92, 5.62, 7.36], [4.33, 8.39, 3.25], [4.38, 9.02, 6.27], [3.32, 3.16, 0.96], [3.43, 1.22, 6.89], [8.64, 3.26, 7.88], [5.73, 3.03, 1.95], [8.06, 9.88, 4.79], [3.41, 7.2, 0.54], [1.33, 1.53, 0.01], [0.83, 2.8, 1.95], [7.69, 2.95, 10.02], [7.13, 1.04, 1.12], [9.65, 8.9, 3.12], [4.46, 5.21, 1.55]], "Si": [[4.79, 2.44, 4.58], [4.05, 8.52, 8.63], [2.75, 7.78, 5.13], [5.49, 10.08, 4.43], [3.07, 9.34, 1.6]]}}, "density": {"method": "The volume that VASP's r²SCAN gave after the learned potential's quench.", "known_error": "Against 31 measured amorphous metals it was 3% high on average, and its root-mean-square error in a change was 9%.", "g_per_cm3": 7.08}}